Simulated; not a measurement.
{"formula": "FrVS3", "space_group": "P-1", "property": "refractive index and optical absorption", "method": {"name": "r²SCAN+rVV10 by independent particles, moved to HSE06's gap, without excitons, local fields, phonons or spin–orbit coupling", "program": "dft", "known_error": "We have no test on magnets, and in our tests on 54 other crystals with direct gaps over 1.2 eV, it missed the refractive index measured below the gap by 3% on average."}, "notes": ["HSE06 can open a false gap in a magnetic chalcogenide, pnictide or intermetallic compound of V, Cr, Fe, Co or Ni that is really a metal, or make a real gap far too wide: in one of our tests three times the measured one.", "The onsets share the error of HSE06's gap. In our tests on 44 magnetic insulators of 3d metals, HSE06 missed the measured gap, mostly an edge of absorption, by 0.7 eV on average, and was usually too wide.", "The remaining notes are on the crystal's structure and ground state.", "Nearly all the compounds of Fr from which the hull is built are copies of like elements' compounds, so a missing competing phase is likelier than usual.", "Without a U, the gap in r²SCAN+rVV10 of a compound with moments on an open d shell can be several times too narrow.", "r²SCAN+rVV10 can choose the wrong magnetic order, or give one to a crystal that really has none."], "caution": "Some of these results are doubtful; see the notes after them.", "structure": {"cell": {"a": 5.961, "b": 7.119, "c": 8.059, "alpha": 118.53, "beta": 91.78, "gamma": 107.98}, "sites": [["Fr", "2i", 0.291, 0.2971, 0.1372], ["V", "2i", 0.2236, 0.9368, 0.5042], ["S", "2i", 0.1614, 0.6482, 0.5794], ["S", "2i", 0.1614, 0.2589, 0.6849], ["S", "2i", 0.4058, 0.9126, 0.265]], "relaxed_in": "r²SCAN+rVV10", "starting_structure": "a guess, made by putting other elements into another crystal's structure, with its cell estimated from like compounds, by learned potentials and a fit to DFT's volumes"}, "values": {"refractive_index_at_long_wavelengths": 2.56, "electronic_permittivity": 6.64, "refractive_index_at_589_nm": 2.66, "refractive_index_at_589_nm_by_polarisation": {"at 40° from a": 2.36, "at 47° from c": 2.61, "at 22° from b": 2.94}, "birefringence_at_long_wavelengths": 0.668, "birefringence_at_589_nm": 0.585, "abbe_number": null, "onset_of_direct_absorption_at_1_per_μm_eV": 1.64, "onset_above_band_gap_eV": 0.03, "onset_of_direct_absorption_at_10_per_μm_eV": 1.72, "direct_absorption_at_589_nm_per_μm": 12, "efficiency_of_an_ideal_solar_cell_0.5_μm_thick_by_direct_absorption_percent": 29.6}, "ground_state": {"method": "r²SCAN+rVV10", "program": "dft", "energy_above_hull_meV_per_atom": 13, "magnetic_order": "antiferromagnetic"}, "notes_on_the_results": {"notes": ["Every transition is moved up by 0.97 eV, which makes the least direct gap 1.61 eV, as in HSE06. That is also its band gap. The spectrum's run in the DFT code moved the transitions up by 0.47 eV, and our own script moved them from there to HSE06's direct gap, keeping their dipoles and finding the change in ε₁ by the Kramers–Kronig relation.", "The transition across r²SCAN+rVV10's least direct gap is weak: its Kane energy 2|p|²/m is 0.02 eV, as a mean over polarisations. The first transition at that point whose mean Kane energy is 1 eV or more lies 2.88 eV higher.", "Some polarisation reaches 1 per μm at 1.61 eV, and at 2.26 eV all of them do, a spread of 0.64 eV. The first polarisation lies at 41° from a and the last at 15° from c, 71° apart.", "Up to 9 eV, the mean ε₂, smoothed by 0.1 eV, has 7 peaks, of which the lowest in energy and the most prominent are 3.4 at 2.0 eV, 5.5 at 3.3 eV, 5.3 at 4.1 eV and 5.2 at 6.1 eV.", "Light of 589 nm lies above the direct gap, so the index there is the real part of a complex one, which we haven't tested and which can change fast with the wavelength. The mean index doesn't rise from 656 nm to 486, where it is 2.95 and 2.63, so it has no Abbe number.", "The mean indices, the absorption, its onsets and the efficiency are from n and k averaged over the three principal polarisations, whose permittivities are the eigenvalues of the complex tensor. The electronic permittivity is the mean of those eigenvalues in the static limit, and so needn't be the mean index squared. At 589 nm the three polarisations have indices of 2.52, 2.52 and 2.92, and coefficients 4πk/λ of 1.5, 32 and 2.8 per μm. The principal polarisations aren't all linear here, so their indices differ from those of linear ones, which give the birefringence. The onsets that are given for single polarisations are for linear ones, which needn't be these. Where the polarisations differ much, a real film or powder can be far from their mean, depending on its grains' size and orientation.", "Sunlight (AM1.5G) offers 25.1 mA/cm² above the band gap of 1.61 eV, of which a film 500 nm thick on a mirror, with no reflection at its front, absorbs 24.5. With only the radiative loss of a perfect absorber with that gap, a film's efficiency would be 29.6%. That is as uncertain as the absorption near the edge.", "The shift exceeds the gap that it corrects, so the strength of the absorption near the edge is uncertain. Where that absorption is strong, the index is uncertain too, even at long wavelengths. In a magnet one shift for all transitions is crude, and those within an ion's own shell, which colour many such crystals, are missing.", "The remaining notes are on the crystal's structure and ground state.", "The crystal's relaxation moved far from the starting structure."]}, "run_times": {"this_property": ["HSE06 single point with band energies (20 atoms, 8 k-points, bands at 5 k-points, spin-polarised): 35 s on 32 vCPUs (Intel Xeon).", "PBEsol+U single point (20 atoms, 6 k-points, spin-polarised): 11 s on 4 vCPUs (AMD EPYC).", "PBEsol+U single point (20 atoms, 6 k-points, spin-polarised): 28 s on 16 vCPUs (Intel Xeon).", "PBEsol+U search for the lowest filling of the orbitals (20 atoms, 6 k-points, spin-polarised, light settings): 6.7 min on 4 vCPUs (Intel Xeon).", "HSE06 single point with band energies (20 atoms, 8 k-points, bands at 5 k-points, spin-polarised): 8.9 min on 32 vCPUs (Intel Xeon).", "r²SCAN+rVV10 single point with independent-particle optics, 2 runs (20 atoms, 90 k-points, spin-polarised): 93 s (1 k-point for the optics, 51 empty bands) and 59 min (119 empty bands, k·p interpolation between the k-points) on 16 vCPUs (Intel Xeon).", "Together these used 22 vCPU-hours.", "Of these, the runs added for an absorption spectrum (methods run: r²SCAN+rVV10) used 16 vCPU-hours.", "A calculation may also rest on runs that weren't added for it."]}}